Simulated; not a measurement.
{"formula": "Ho3Ir", "space_group": "Pnma", "property": "plasma frequency and Fermi velocity", "method": {"name": "r²SCAN", "program": "Our DFT code and BoltzTraP2 26.3.1", "known_error": "In our tests on 28 metals, its plasma frequencies missed the measured ones by 13% in the median and were mostly too high, most of all in the magnets Fe and FeSn, at 1.7 and 2.6 times the measured."}, "notes": ["BoltzTraP2 interpolated the bands from 4095 irreducible k-points. The sums over the Fermi surface are at 300 K, without spin–orbit coupling. The plasma frequency is Drude's, unscreened. All electrons are taken to have one mean free path λ, which isn't calculated. Correlations that make electrons heavier are left out.", "The remaining notes are on the crystal's structure and ground state.", "Ho is calculated as trivalent, with its 4f electrons held in the core, so their moment and levels are left out. Its PAW file is pslibrary's, regenerated with an added f projector that was set by agreement with VASP.", "The ground state's values with spin–orbit coupling are our DFT code's without it, plus the changes that VASP finds in r²SCAN, since our DFT code can't add it with our PAW files that hold 4f electrons in the core."], "structure": {"cell": {"a": 7.161, "b": 9.101, "c": 6.386}, "sites": [["Ho", "4c", 0.0364, 0.25, 0.1264], ["Ho", "8d", 0.1753, 0.0625, 0.6771], ["Ir", "4c", 0.3868, 0.25, 0.9616]], "relaxed_in": "r²SCAN", "starting_structure": "a calculated one from the Materials Project"}, "values": {"plasma_frequency_eV": 1.9, "rms_fermi_velocity_1e5_m_per_s": 2.03, "resistivity_times_mean_free_path_1e-16_ohm_m2": 30.9, "lowest_plasma_frequency_eV": 1.83, "highest_plasma_frequency_eV": 2.02, "resistivity_times_mean_free_path_along_best_axis_1e-16_ohm_m2": 29.8, "resistivity_times_mean_free_path_along_worst_axis_1e-16_ohm_m2": 31.7}, "ground_state": {"method": "r²SCAN", "program": "our DFT code", "energy_above_hull_meV_per_atom": 0, "magnetic_order_without_4f_moments": "none"}, "notes_on_the_results": {"notes": ["The plasma frequency is 2.02 eV along c, 1.83 along b and 1.83 along a, with a root mean square of 1.90. On their own k-mesh, these sums have 0.87 states per eV and atom at the Fermi level.", "The resistivity times λ is 29.8 × 10⁻¹⁶ Ω m² along c, 31.3 along b and 31.7 along a, with a harmonic mean of 30.9."]}, "run_times": {"this_property": ["Our DFT code, r²SCAN single point with band energies, 16 runs (16 atoms, 120 k-points): from 17 s (bands at 42 k-points) to 96 s (bands at 819 k-points) on 16 vCPUs (AMD EPYC), summing to 15 min.", "BoltzTraP2, band interpolation and Boltzmann transport, 5 runs (16 atoms, 11 bands): from 3 s (42 irreducible k-points) to 21 s (1,510 irreducible k-points) on 4 vCPUs (AMD EPYC), summing to 36 s.", "BoltzTraP2, band interpolation and Boltzmann transport (16 atoms, 11 bands, 4,095 irreducible k-points): 93 s on 32 vCPUs (AMD EPYC).", "Together these used 4.9 vCPU-hours."]}}